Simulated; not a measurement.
{"formula": "KNiAsO4·H2O", "space_group": "Pmn2_1", "property": "band gap", "method": {"name": "HSE06, without phonons or spin–orbit coupling", "program": "dft", "known_error": "In our tests on 44 magnetic insulators of 3d metals, HSE06 missed the measured gap, mostly an edge of absorption, by 0.7 eV on average, and was usually too wide."}, "notes": ["Excitations within a partly filled d shell can absorb light far below this gap.", "Coordinates of k are in the reciprocal axes of the conventional cell.", "The remaining notes are on the crystal's structure and ground state.", "r²SCAN+U can choose the wrong magnetic order, or give one to a crystal that really has none."], "structure": {"cell": {"a": 5.641, "b": 8.417, "c": 4.838}, "sites": [["K", "2a", 0, 0.0471, 0], ["Ni", "2a", 0, 0.4864, 0.1337], ["H", "4b", 0.1381, 0.3103, 0.5373], ["As", "2a", 0, 0.7126, 0.5623], ["O", "2a", 0, 0.2956, 0.4178], ["O", "2a", 0, 0.6882, 0.9071], ["O", "2a", 0, 0.9068, 0.4947], ["O", "4b", 0.2344, 0.6171, 0.4061]], "relaxed_in": "r²SCAN+U (U = 2.4 eV on Ni)", "starting_structure": "a calculated one from the Open Quantum Materials Database"}, "values": {"band_gap_eV": 5.13, "gap_type": "indirect, but nearly direct", "valence_top_at": "zone-boundary point k = (0, 0.5, 0.5)", "conduction_bottom_at": "Γ", "least_direct_gap_eV": 5.15, "least_direct_gap_at": "Γ", "sizes_of_the_largest_moments_within_atomic_spheres_μB": {"Ni": 1.72}}, "ground_state": {"method": "r²SCAN+U", "program": "dft", "energy_above_hull_meV_per_atom": 3, "band_gap_eV": 4.04, "magnetic_order": "antiferromagnetic"}, "run_times": {"this_property": ["HSE06 single point with band energies (20 atoms, 24 k-points, bands at 5 k-points, spin-polarised): 29 s on 16 vCPUs (AMD EPYC)."]}}